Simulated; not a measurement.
{"formula": "BN", "space_group": "F-43m", "property": "relaxed structure and ground state", "method": {"name": "rVV10", "program": "VASP 6.6.1", "in_general": "The crystal is relaxed with density functional theory in VASP, a plane-wave PAW code, using rVV10, a nonlocal van der Waals functional, with spin. DFT starts from a learned potential's guess (PET-MAD or PET-OMat) where that lies near the starting structure, and from the starting structure too where the guess goes far. A few collinear magnetic orders are tried wherever a moment survives, and the relaxation keeps the starting symmetry unless such an order lowers it. All this is at 0 K, for perfectly ordered crystals, without zero-point energy, spin–orbit coupling or a Hubbard U. VASP gives the energies, forces and stresses, and our own optimiser moves the atoms and the cell, with the stress corrected for the finite cutoff."}, "values": {"volume_Å3_per_atom": 6.02, "density_g_per_cm3": 3.42, "formation_energy_eV_per_atom": -1.22, "band_gap_eV": 4.65, "least_direct_gap_eV": 8.73, "magnetic_order": "none"}, "structure": {"cell": {"a": 3.639}, "sites": [["B", "4a", 0, 0, 0], ["N", "4c", 0.25, 0.25, 0.25]], "relaxed_in": "rVV10", "starting_structure": "a measured one from the Crystallography Open Database", "before_relaxation": {"space_group": "F-43m", "cell": {"a": 3.615}, "sites": [["B", "4a", 0, 0, 0], ["N", "4c", 0.25, 0.25, 0.25]]}}, "measured": ["Measured at an unlisted temperature: a = 3.615 Å (Wyckoff, Crystal Structures, volume 1, 1963; COD 9008834). That crystal was made under high pressure. The relaxed volume is 2.0% larger."], "notes_on_the_results": {"notes": ["Relaxed BN: space group F-43m, 2 atoms in the primitive cell, 6.02 Å³ per atom, 3.42 g/cm³", "Neighbours: B has 4 N at 1.58 Å. N has 4 B at 1.58 Å.", "Formation energy: −1.220 eV per atom, from α-rhombohedral B (space group R-3m) and N₂ molecules.", "Magnetism: no moments survive from a start with parallel spins.", "Band gap (rVV10): 4.65 eV, indirect, from Γ to X. The least direct gap is 8.73 eV, at Γ."]}, "run_times": {"this_calculation": ["VASP, rVV10 single point, 2 runs (2 atoms): 10 s (7×7×7 k-mesh, spin-polarised, light settings) and 11 s (12×12×12 k-mesh) on 16 vCPUs.", "The learned potential PET-OMat, finite-difference Hessian to precondition DFT's relaxation (2 atoms): 6 s on 4 vCPUs (AMD EPYC).", "VASP, rVV10 relaxation (2 atoms, 7×7×7 k-mesh, 3 steps): 11 s on 16 vCPUs (AMD EPYC).", "VASP, rVV10 single point with band energies (2 atoms, 9×9×9 k-mesh, bands at 150 k-points): 37 s on 16 vCPUs (AMD EPYC).", "Together these used 19 vCPU-minutes."]}}